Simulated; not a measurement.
{"stack_from_the_bottom_up": "Cu(111) | 2 atomic planes of TiN(001) | Cu(111)", "subject": "The electrical resistance and the adhesion of a thin crystalline layer between two conductors, as at the floor of a via in a chip's wiring.", "series": ["Conductors on both sides of 2 atomic planes of TiN(001) (what changes is the conductor, and with it the match of the lattices)", "Films of TiN(001) between two crystals of Cu(111) (what changes is the film's thickness)"], "method": {"structure": "Plane-wave PAW r²SCAN in our DFT code, at 0 K, with a smooth cutoff centred on 510 eV and no spin–orbit coupling. The slab has 62 atoms and 27 Å², with vacuum beyond it and a dipole correction. Its crystals share one plane lattice, at which each bulk was relaxed along the normal. Each lead's outer planes keep that bulk's spacing, and the upper ones move as one block. The rest was relaxed with 28 k-points in the plane and 0.2 eV of Gaussian smearing, without spin.", "search": "The learned potentials PET-MAD-XS and PET-MAD proposed forms, in 450 relaxations and short anneals. Those varied each crystal's translation and twin, and the number of each lead's atoms at its face (by whole formula units), which come from or go to its bulk. 2 of 2 independent searches ended within 0.01 J/m² of PET-MAD's lowest. r²SCAN relaxed 7 forms, and the lowest that kept both leads' crystals whole is given. The faces, their terminations and orientation, and the repeat were chosen, and not searched. The interfaces were kept sharp, so mixing and reaction weren't tried.", "resistance": "Landauer transmission at zero bias between two semi-infinite perfect crystals, from plane-wave PAW DFT in our DFT code, in r²SCAN, PBEsol and LAK (the meta-GGA of Lebeda, Aschebrock and Kümmel), all on one structure. The junction's potential comes from a slab of 112 atoms, with about 15 Å or more of each crystal, k-points that span 38 Å or more, a Gaussian smearing of 0.1 eV and no search for lower electronic states. Each crystal's potential comes from a bulk run of its own. The plane waves fade out smoothly around 510 eV in r²SCAN, 480 eV in PBEsol and 570 eV in LAK. The conductance per area, G, is averaged over the electrons' energies at 300 K, with the atoms at rest, and is summed over 178 inequivalent k-points in r²SCAN, on a fixed mesh of 22×16. With G₁ and G₂ the perfect crystals' ballistic conductances, the specific resistance is 1/G − (1/G₁ + 1/G₂)/2, a formula that takes the arriving electrons' directions to be randomised. 1 fΩ m² is 10⁻¹⁵ Ω m².", "adhesion": "The work of adhesion parts two materials. A bare lead is left with a perfect, pure face, for which any atoms come from or go to its bulk, and a film stays on its other side. The stack has the same layers from both ends, so only its upper side was parted. Each half keeps the stack's plane lattice, and was shaken and relaxed by r²SCAN, with no search for reconstructions. The energies are single points with 64 k-points and 0.15 eV of smearing, extrapolated to none, each with a search for lower electronic states, which tries other magnetic orders in r²SCAN only. PBEsol and RPBE use r²SCAN's structures, scaled evenly to their own mean volume of the two leads."}, "checks_and_errors": {"resistance": "This method missed its lab check. On sharp joins of 27 pairs of elemental metals, the main method differed from the resistances measured in cold, mostly sputtered multilayers by a factor of 1.8 on average, with 16 too high, and several off by over threefold. A magnet counted by a quarter of the sum of its two spins' resistances. Without the 4 pairs that mix most in those samples the mean factor was 1.6. Where two pairs' measurements differ by over 75%, it ordered them rightly 83% of the time. Through a layer of h-BN it was many orders of magnitude under the one measurement, whose transferred sheet may not have been in clean contact. We found no usable measurement for a conducting liner, a residue or a compound's join. As a second code, SIESTA with TBtrans repeated 88 of our smaller junctions in PBEsol, on the same structures and by the same formula. Of those, 53 had a liner or residue, and 81 were drawn at random. It gave no result on 2 more. It hadn't finished 2 more. Our DFT code's whole resistance differed from SIESTA's by a median 1.9%, and by at most 17%.", "adhesion": "Works of adhesion missed our lab check, on 12 similar pairs, nearly all with Cu. Clean cells at 0 K differed from the measurements, most of which were made hot, by 99% of their size on average (10 too high).", "our_tests_of_these_stacks": "In 12 stacks, longer leads with refined k-points moved the resistance by under 4%, but by 9% through graphene. In eight, denser k-points moved the work by under 1%. Relaxing 4 Å more of each lead moved the work by up to 3%, and the resistance by up to 4% in six joins and by 5, 9 and 21% through three crystalline films. In 11 such stacks drawn at random, a search of twice the effort from another seed found a form over 0.01 J/m² lower once, by 0.08 J/m². The match matters more: Mo(001) | TiN(001) | Mo(001) had about three times the resistance and twice the adhesion with Mo[100] along TiN[110], atom for atom, as with their cube axes aligned, at 8:9 cells.", "limits": "The film has no vacancies or grain boundaries, and its atoms are at rest, so it lacks a real film's own resistivity, and its resistance needn't rise with its thickness. A real liner is often amorphous, off its formula or oxidised. A small repeat has no widely spaced misfit dislocations, and fixes the crystals' orientation and strain."}, "layers_in_r²SCAN": {"lower Cu": {"crystal": "fcc", "surface_cells": 5, "principal_strains_in_the_plane_percent": [0.1, -1.1], "strain_along_the_normal_percent": 0.3}, "TiN": {"crystal": "rock salt", "surface_cells": 3, "principal_strains_in_the_plane_percent": [2.3, -0.3], "height_from_its_lowest_atom_to_its_highest_A": 2.16, "mean_and_largest_distance_of_an_atom_from_its_crystal's_site_A": [0.05, 0.1], "least_angle_between_its_closest_rows_of_metal_atoms_and_those_of_the_crystal_below_deg": 14}, "upper Cu": {"crystal": "fcc", "surface_cells": 5, "principal_strains_in_the_plane_percent": [0.1, -1.1], "strain_along_the_normal_percent": 0.3, "least_angle_between_its_closest_rows_of_metal_atoms_and_those_of_the_crystal_below_deg": 14, "orientation": "the lower lead's"}, "atoms_added_to_the_lower_and_the_upper_lead's_perfect_face": [0, 0]}, "resistance": {"by_method": {"r²SCAN": {"specific_resistance_fOhm_m2": 1.26, "conductance_per_fOhm_m2": 0.4651, "perfect_crystal's_ballistic_conductance_per_fOhm_m2": 1.12, "percent_of_channels_reflected": 58.4, "change_in_the_resistance_on_every_other_k_point_percent": 0.5}, "PBEsol": {"specific_resistance_fOhm_m2": 1.24, "conductance_per_fOhm_m2": 0.469, "perfect_crystal's_ballistic_conductance_per_fOhm_m2": 1.12, "percent_of_channels_reflected": 58.0, "change_in_the_resistance_on_every_other_k_point_percent": 0.2}, "LAK": {"specific_resistance_fOhm_m2": 1.28, "conductance_per_fOhm_m2": 0.4591, "perfect_crystal's_ballistic_conductance_per_fOhm_m2": 1.12, "percent_of_channels_reflected": 58.9, "change_in_the_resistance_on_every_other_k_point_percent": 0.8}}, "range_across_methods_as_percent_of_their_mean": 3.7, "what_it_adds_to_a_via_of_10_by_10_nm_in_r²SCAN_ohm": 12.6}, "adhesion": {"TiN | upper Cu": {"work_of_adhesion_J_m2": {"r²SCAN": 1.48, "PBEsol": 1.62, "RPBE": 0.89}, "work_functions_of_the_parted_faces_in_r²SCAN_eV": {"lower half": 2.8, "upper half": 4.86}}}, "bonds_and_charges_in_r²SCAN": {"lower Cu | TiN": {"spacing_of_the_two_first_layers_A": 2.41, "their_ranges_of_heights_A": [0.53, 0.12], "pairs_of_the_two_materials": {"Cu-N": {"shortest_A": 2.17, "within_2.44_A": {"per_nm2": 7.3, "mean_A": 2.17}}, "Cu-Ti": {"shortest_A": 2.61, "within_3.32_A": {"per_nm2": 40.1, "mean_A": 2.93}}}, "atoms_at_the_interface": {"lower Cu": {"Cu": {"atoms": 5, "mean_bader_charge_e": -0.08}}, "TiN": {"Ti": {"atoms": 3, "mean_bader_charge_e": 1.81}, "N": {"atoms": 3, "mean_bader_charge_e": -1.7}}}}, "TiN | upper Cu": {"spacing_of_the_two_first_layers_A": 2.41, "their_ranges_of_heights_A": [0.13, 0.53], "pairs_of_the_two_materials": {"N-Cu": {"shortest_A": 2.17, "within_2.44_A": {"per_nm2": 7.3, "mean_A": 2.17}}, "Ti-Cu": {"shortest_A": 2.61, "within_3.32_A": {"per_nm2": 40.1, "mean_A": 2.93}}}, "atoms_at_the_interface": {"TiN": {"Ti": {"atoms": 3, "mean_bader_charge_e": 1.81}, "N": {"atoms": 3, "mean_bader_charge_e": -1.7}}, "upper Cu": {"Cu": {"atoms": 5, "mean_bader_charge_e": -0.08}}}}, "the leads' deeper relaxed planes": {"lower Cu": {"Cu": {"atoms": 10, "mean_bader_charge_e": 0.01}}, "upper Cu": {"Cu": {"atoms": 10, "mean_bader_charge_e": 0.01}}}, "net_bader_charge_e_per_nm2": {"lower Cu": -1.2, "TiN": 2.5, "upper Cu": -1.2}}, "structure": {"about": "The relaxed slab. Its first 10 atoms and its next 10 are perfect crystal, which the lower and the upper lead continue.", "cell_A": [[4.3303, 0.0, 0.0], [-2.1652, 6.3302, 0.0], [0.0, 0.0, 38.0]], "atoms_A": [["Cu", 1.505, 5.064, 8.572], ["Cu", 3.671, 1.266, 8.572], ["Cu", -0.66, 3.798, 8.572], ["Cu", 1.505, 0.0, 8.572], ["Cu", 1.505, 2.532, 8.572], ["Cu", 2.964, 0.0, 6.5], ["Cu", 2.964, 2.532, 6.5], ["Cu", -1.366, 5.064, 6.5], ["Cu", 0.799, 1.266, 6.5], ["Cu", 0.799, 3.798, 6.5], ["Cu", 1.462, 1.247, 27.912], ["Cu", 1.462, 3.779, 27.912], ["Cu", 1.462, 6.311, 27.912], ["Cu", -0.703, 2.513, 27.912], ["Cu", -0.703, 5.045, 27.912], ["Cu", 0.003, 6.311, 29.984], ["Cu", 2.169, 2.513, 29.984], ["Cu", 2.169, 5.045, 29.984], ["Cu", 0.003, 1.247, 29.984], ["Cu", 0.003, 3.779, 29.984], ["Cu", 3.672, 1.244, 14.682], ["Cu", -0.668, 3.873, 15.087], ["Cu", -0.654, 6.323, 14.555], ["Cu", 1.497, 2.443, 15.085], ["Cu", 1.508, 5.074, 14.685], ["Cu", 2.88, 2.556, 12.804], ["Cu", -1.4, 5.03, 12.657], ["Cu", 0.766, 1.288, 12.656], ["Cu", 0.715, 3.762, 12.806], ["Cu", 2.963, -0.006, 12.609], ["Cu", 2.191, 3.785, 10.655], ["Cu", 0.071, -0.001, 10.604], ["Cu", 0.027, 2.544, 10.656], ["Cu", 0.055, 5.048, 10.627], ["Cu", 2.221, 1.279, 10.628], ["Ti", -0.687, 2.082, 17.22], ["Ti", 1.478, 4.225, 17.221], ["Ti", -0.687, 6.318, 17.16], ["N", -0.685, 4.197, 17.234], ["N", 1.479, 6.318, 17.285], ["N", 1.48, 2.109, 17.234], ["Ti", -0.686, 4.225, 19.263], ["Ti", 1.479, 6.319, 19.323], ["Ti", 1.479, 2.082, 19.263], ["N", -0.687, 6.319, 19.198], ["N", -0.688, 2.109, 19.249], ["N", 1.478, 4.197, 19.25], ["Cu", -0.712, 5.068, 21.8], ["Cu", 1.452, 1.238, 21.8], ["Cu", 1.463, 3.868, 21.396], ["Cu", 1.449, 6.318, 21.929], ["Cu", -0.702, 2.437, 21.396], ["Cu", 0.083, 3.755, 23.677], ["Cu", 0.0, 6.317, 23.875], ["Cu", 2.249, 2.548, 23.678], ["Cu", 2.198, 5.022, 23.827], ["Cu", 0.033, 1.28, 23.828], ["Cu", 0.774, 2.527, 25.828], ["Cu", 0.745, 5.031, 25.855], ["Cu", 2.911, 1.263, 25.857], ["Cu", 2.939, 3.767, 25.827], ["Cu", -1.436, 6.312, 25.88]]}, "run_times": ["r²SCAN relaxation of a bulk crystal, in our DFT code, 2 runs (1 to 2 atoms): 4 to 6 s each on 8 vCPUs (AMD EPYC).", "r²SCAN relaxation of the bulk crystals on their common plane lattice, in our DFT code (1 atoms): 93 s on 8 vCPUs (AMD EPYC).", "search for the stack's forms with the learned potentials PET-MAD-XS and PET-MAD, 2 runs (62 atoms): 332 to 671 s each on 16 vCPUs (AMD EPYC).", "r²SCAN relaxation of the stack, in our DFT code, 7 runs (60 to 63 atoms): 15 to 29 s each on one H200.", "r²SCAN single point of a strained bulk crystal, in our DFT code (1 atoms): 40 s on 8 vCPUs (AMD EPYC).", "r²SCAN single point, in our DFT code (62 atoms): 39 s on one H200.", "r²SCAN relaxation of one of the parted halves, in our DFT code, 2 runs (25 to 37 atoms): 38 to 97 s each on 16 vCPUs (AMD EPYC).", "r²SCAN single point, in our DFT code, 2 runs (25 to 37 atoms): 267 to 509 s each on 16 vCPUs (AMD EPYC).", "PBEsol relaxation of a bulk crystal, in our DFT code (1 atoms): 6 s on 8 vCPUs (AMD EPYC).", "PBEsol single point, in our DFT code, 2 runs (25 to 37 atoms): 150 to 275 s each on 16 vCPUs (AMD EPYC).", "RPBE relaxation of a bulk crystal, in our DFT code (1 atoms): 6 s on 8 vCPUs (AMD EPYC).", "RPBE single point, in our DFT code, 2 runs (25 to 37 atoms): 140 to 248 s each on 16 vCPUs (AMD EPYC).", "PBEsol single point, in our DFT code (62 atoms): 27 s on one H200.", "RPBE single point, in our DFT code (62 atoms): 27 s on one H200.", "r²SCAN transmission in our DFT code (112 atoms): 51 s on one H200.", "PBEsol transmission in our DFT code (112 atoms): 40 s on one H200.", "LAK transmission in our DFT code (112 atoms): 52 s on one H200."]}